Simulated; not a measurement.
{"formula": "CaLa3Ag4", "space_group": "P4/mmm", "property": "electron–phonon coupling and superconductivity", "method": {"name": "An attempt at harmonic phonons and their coupling to the electrons by linear response in r²SCAN, without spin–orbit coupling", "program": "dft", "known_error": "In our tests, several metals that have been made had an imaginary phonon in PBEsol, and of the 48 that didn't, three had one in r²SCAN."}, "structure": {"cell": {"a": 5.373, "c": 7.503}, "sites": [["Ca", "1a", 0, 0, 0], ["La", "1b", 0, 0, 0.5], ["La", "1c", 0.5, 0.5, 0], ["La", "1d", 0.5, 0.5, 0.5], ["Ag", "4i", 0, 0.5, 0.2476]], "relaxed_in": "r²SCAN", "starting_structure": "a calculated one from the Alexandria database"}, "values": {"electron_phonon_coupling_lambda": null, "superconducting_temperature_K": null}, "ground_state": {"method": "r²SCAN", "program": "dft", "energy_above_hull_meV_per_atom": 11, "magnetic_order": "none"}, "notes_on_the_results": {"notes": ["No value is given. In r²SCAN it has an imaginary harmonic phonon, of 1.2i meV at q = (0.5, 0.5, 0) in the reciprocal axes of the cell that is given, which is small enough to be an error of the meshes or the functional. In that phonon, Ag has 74% of the atoms' mean square displacement and La 26%. That displacement is 74% in the plane of a and b and 26% along c. Of the mean square motion between Ag and its nearest neighbours (La and Ca), 4% is along the bonds and the rest across them. There were 2 runs, in which the phonons' mesh, the k-points and the Fermi surface's mesh stood for supercells of the following widths. At 13, 39 and 105 Å, a calculated phonon was imaginary, at 1.0i meV. At 13, 52 and 105 Å, a calculated phonon was imaginary, at 1.2i meV."]}, "run_times": {"this_property": ["r²SCAN single point, 2 runs (8 atoms): 4 s (36 k-points) and 9 s (392 k-points) on 4 vCPUs (AMD EPYC).", "r²SCAN relaxation (8 atoms, 245 k-points, 2 steps): 6 s on 16 vCPUs (Intel Xeon).", "r²SCAN DFPT electron–phonon coupling with its ground state, Boltzmann resistivity and Eliashberg equations, completed despite an imaginary phonon, 2 runs (8 atoms, 8-point q-mesh, 4,096-point fine k- and q-mesh): 34 min (216 k-points) and 37 min (512 k-points) on 60 vCPUs (Intel Xeon).", "Together these used 71 vCPU-hours."]}}